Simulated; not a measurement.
{"series": "Core levels after adsorption of compounds of P on bare Cu(111)", "what_changes": "the ligands", "about": "These values are gathered from the members' own records, and the series may have further members that aren't given here. A pair of members is compared in the methods that have both. The methods disagree on it if two put it in opposite orders, each by more than any stated margin, and it's otherwise too close to tell if one is within that margin. Signs are counted likewise. A percentage is null where the mean size is within the margin. Agreement between methods doesn't show that they're right.", "quantities": [{"quantity": "P 2p3/2 binding energy from the Fermi level, in eV", "methods_and_checks": ["Plane-wave PAW DFT in VASP 6.6.1, as the difference of total energies with and without a core hole, corrected on a surface for the hole's periodic images. Each functional takes the same structure, which r²SCAN+rVV10 in our DFT code relaxed, mostly from a learned potential's proposal. Each element's binding energies are tied to one measured line, so the functionals' agreement on their size shows little, and it's their changes between members that test them. The runs have a frozen core, and on our test molecules r²SCAN's 2p shifts of Al, Si, P and S were on average 6 to 7% larger than all-electron PySCF's, by up to 0.6 eV, and some metals' were off by as large a share or more. A small shift whose initial- and final-state parts nearly cancel can be off by a larger one. A member with unlike atoms of an element gives the sort that its note names. Unless the quantity names an element, that atom can be of another element from one member to the next, as the one that binds comes first. Outside metals each face has its own zero, its vacuum level, so a change of binding energy between faces includes that of their potentials, and spectra wouldn't show it as it stands. Members can differ in their site and coverage, and their own records have the known errors."], "members": [{"member": "PH3", "note": "2p3/2 of P in PH3, bonded to 3 H, and to Cu of the surface; its sort is unchecked against measurements", "r²SCAN": 131.02, "RPBE": 130.98, "PBEsol": 130.91}, {"member": "PF3", "note": "2p3/2 of P in PF3, bonded to 3 F, and to Cu of the surface; its sort is unchecked against measurements", "r²SCAN": 134.0, "RPBE": 133.78, "PBEsol": 133.73}, {"member": "PCl3", "note": "2p3/2 of P in PCl3, bonded to 3 Cl, and to Cu of the surface; its sort is unchecked against measurements", "r²SCAN": 132.39, "RPBE": 132.22, "PBEsol": 132.24}, {"member": "POCl3", "note": "2p3/2 of P in POCl3, bonded to O and 3 Cl; its sort is unchecked against measurements", "r²SCAN": 133.71, "RPBE": 133.38, "PBEsol": 133.4}, {"member": "PMe3", "note": "2p3/2 of P in PMe3, bonded to 3 C, and to Cu of the surface; its sort is unchecked against measurements", "r²SCAN": 130.92, "RPBE": 130.92, "PBEsol": 130.87}, {"member": "PO(OMe)3", "note": "2p3/2 of P in PO(OMe)3, bonded to 4 O; its own record has a doubt; its sort is unchecked against measurements. With a hole in every cell the work function is under 2 eV, so the species probably draws too many electrons.", "r²SCAN": 134.86, "RPBE": 134.59, "PBEsol": 134.4}, {"member": "P(NMe2)3", "note": "2p3/2 of P in P(NMe2)3, bonded to 3 N, and to Cu of the surface; its sort is unchecked against measurements", "r²SCAN": 132.05, "RPBE": 131.97, "PBEsol": 131.9}], "agreement": {"margin": 0.1, "all methods": {"on_each_member's_sign": {"agree": 7, "disagree": 0}, "on_each_pair's_order": {"agree": 20, "disagree": 0, "too_close_to_tell": 1}}, "RPBE against r²SCAN": {"on_each_member's_sign": {"agree": 7, "disagree": 0}, "on_each_pair's_order": {"agree": 20, "disagree": 0, "too_close_to_tell": 1}, "mean_difference": -0.159, "mean_absolute_difference_as_percent_of_the_mean_size": 0.1, "mean_absolute_difference_in_changes_between_members_as_percent_of_their_mean_size": 8.2}, "PBEsol against r²SCAN": {"on_each_member's_sign": {"agree": 7, "disagree": 0}, "on_each_pair's_order": {"agree": 20, "disagree": 0, "too_close_to_tell": 1}, "mean_difference": -0.214, "mean_absolute_difference_as_percent_of_the_mean_size": 0.2, "mean_absolute_difference_in_changes_between_members_as_percent_of_their_mean_size": 9.0}}}, {"quantity": "shift of the named atom's line from the free molecule's, in eV", "methods_and_checks": ["Plane-wave PAW DFT in VASP 6.6.1, as the difference of total energies with and without a core hole, corrected on a surface for the hole's periodic images. Each functional takes the same structure, which r²SCAN+rVV10 in our DFT code relaxed, mostly from a learned potential's proposal. Each element's binding energies are tied to one measured line, so the functionals' agreement on their size shows little, and it's their changes between members that test them. The runs have a frozen core, and on our test molecules r²SCAN's 2p shifts of Al, Si, P and S were on average 6 to 7% larger than all-electron PySCF's, by up to 0.6 eV, and some metals' were off by as large a share or more. A small shift whose initial- and final-state parts nearly cancel can be off by a larger one. A member with unlike atoms of an element gives the sort that its note names. Unless the quantity names an element, that atom can be of another element from one member to the next, as the one that binds comes first. Outside metals each face has its own zero, its vacuum level, so a change of binding energy between faces includes that of their potentials, and spectra wouldn't show it as it stands. Members can differ in their site and coverage, and their own records have the known errors."], "members": [{"member": "PH3", "note": "2p3/2 of P in PH3, bonded to 3 H, and to Cu of the surface; counted from free PH3's P bonded to 3 H; its sort is unchecked against measurements", "r²SCAN": -1.17, "RPBE": -1.45, "PBEsol": -1.21}, {"member": "PF3", "note": "2p3/2 of P in PF3, bonded to 3 F, and to Cu of the surface; counted from free PF3's P bonded to 3 F; its sort is unchecked against measurements", "r²SCAN": -2.99, "RPBE": -3.14, "PBEsol": -2.96}, {"member": "PCl3", "note": "2p3/2 of P in PCl3, bonded to 3 Cl, and to Cu of the surface; counted from free PCl3's P bonded to 3 Cl; its sort is unchecked against measurements", "r²SCAN": -2.62, "RPBE": -2.8, "PBEsol": -2.57}, {"member": "POCl3", "note": "2p3/2 of P in POCl3, bonded to O and 3 Cl; counted from free POCl3's P bonded to O and 3 Cl; its sort is unchecked against measurements", "r²SCAN": -2.45, "RPBE": -2.68, "PBEsol": -2.41}, {"member": "PMe3", "note": "2p3/2 of P in PMe3, bonded to 3 C, and to Cu of the surface; counted from free PMe3's P bonded to 3 C; its sort is unchecked against measurements", "r²SCAN": -0.07, "RPBE": -0.28, "PBEsol": -0.12}, {"member": "P(NMe2)3", "note": "2p3/2 of P in P(NMe2)3, bonded to 3 N, and to Cu of the surface; counted from free P(NMe2)3's P bonded to 3 N; its sort is unchecked against measurements", "r²SCAN": 0.52, "RPBE": 0.32, "PBEsol": 0.49}], "agreement": {"margin": 0.1, "all methods": {"on_each_member's_sign": {"agree": 5, "disagree": 0, "too_close_to_tell": 1}, "on_each_pair's_order": {"agree": 15, "disagree": 0}}, "RPBE against r²SCAN": {"on_each_member's_sign": {"agree": 5, "disagree": 0, "too_close_to_tell": 1}, "on_each_pair's_order": {"agree": 15, "disagree": 0}, "mean_difference": -0.208, "mean_absolute_difference_as_percent_of_the_mean_size": 12.7, "mean_absolute_difference_in_changes_between_members_as_percent_of_their_mean_size": 3.1}, "PBEsol against r²SCAN": {"on_each_member's_sign": {"agree": 5, "disagree": 0, "too_close_to_tell": 1}, "on_each_pair's_order": {"agree": 15, "disagree": 0}, "mean_difference": 0.0, "mean_absolute_difference_as_percent_of_the_mean_size": 2.4, "mean_absolute_difference_in_changes_between_members_as_percent_of_their_mean_size": 3.0}}}, {"quantity": "shift from the substrate's own line, of a surface atom that the species has changed, in eV", "methods_and_checks": ["Plane-wave PAW DFT in VASP 6.6.1, as the difference of total energies with and without a core hole, corrected on a surface for the hole's periodic images. Each functional takes the same structure, which r²SCAN+rVV10 in our DFT code relaxed, mostly from a learned potential's proposal. Each element's binding energies are tied to one measured line, so the functionals' agreement on their size shows little, and it's their changes between members that test them. The runs have a frozen core, and on our test molecules r²SCAN's 2p shifts of Al, Si, P and S were on average 6 to 7% larger than all-electron PySCF's, by up to 0.6 eV, and some metals' were off by as large a share or more. A small shift whose initial- and final-state parts nearly cancel can be off by a larger one. A member with unlike atoms of an element gives the sort that its note names. Unless the quantity names an element, that atom can be of another element from one member to the next, as the one that binds comes first. Outside metals each face has its own zero, its vacuum level, so a change of binding energy between faces includes that of their potentials, and spectra wouldn't show it as it stands. Members can differ in their site and coverage, and their own records have the known errors."], "members": [{"member": "PH3", "note": "2p3/2 of surface Cu bonded to 9 Cu, and to P of the species; its sort is unchecked against measurements", "r²SCAN": 0.37, "RPBE": 0.37, "PBEsol": 0.36}, {"member": "PF3", "note": "2p3/2 of surface Cu bonded to 9 Cu, and to P of the species; its sort is unchecked against measurements", "r²SCAN": 0.64, "RPBE": 0.62, "PBEsol": 0.62}, {"member": "PCl3", "note": "2p3/2 of surface Cu bonded to 9 Cu, and to P of the species; its sort is unchecked against measurements", "r²SCAN": 0.51, "RPBE": 0.49, "PBEsol": 0.47}, {"member": "POCl3", "note": "2p3/2 of surface Cu bonded to 9 Cu, and to O of the species; its sort is unchecked against measurements", "r²SCAN": -0.34, "RPBE": -0.35, "PBEsol": -0.35}, {"member": "PMe3", "note": "2p3/2 of surface Cu bonded to 9 Cu, and to P of the species; its sort is unchecked against measurements", "r²SCAN": 0.3, "RPBE": 0.29, "PBEsol": 0.29}, {"member": "PO(OMe)3", "note": "2p3/2 of surface Cu bonded to 9 Cu, and to O of the species; its sort is unchecked against measurements", "r²SCAN": -0.39, "RPBE": -0.39, "PBEsol": -0.39}, {"member": "P(NMe2)3", "note": "2p3/2 of surface Cu bonded to 9 Cu, and to P of the species; its sort is unchecked against measurements", "r²SCAN": 0.17, "RPBE": 0.16, "PBEsol": 0.16}], "agreement": {"margin": 0.1, "all methods": {"on_each_member's_sign": {"agree": 7, "disagree": 0}, "on_each_pair's_order": {"agree": 19, "disagree": 0, "too_close_to_tell": 2}}, "RPBE against r²SCAN": {"on_each_member's_sign": {"agree": 7, "disagree": 0}, "on_each_pair's_order": {"agree": 19, "disagree": 0, "too_close_to_tell": 2}, "mean_difference": -0.01, "mean_absolute_difference_as_percent_of_the_mean_size": 2.6, "mean_absolute_difference_in_changes_between_members_as_percent_of_their_mean_size": 2.0}, "PBEsol against r²SCAN": {"on_each_member's_sign": {"agree": 7, "disagree": 0}, "on_each_pair's_order": {"agree": 19, "disagree": 0, "too_close_to_tell": 2}, "mean_difference": -0.0143, "mean_absolute_difference_as_percent_of_the_mean_size": 3.7, "mean_absolute_difference_in_changes_between_members_as_percent_of_their_mean_size": 2.8}}}, {"quantity": "Cl 2p3/2 binding energy from the Fermi level, in eV", "methods_and_checks": ["Plane-wave PAW DFT in VASP 6.6.1, as the difference of total energies with and without a core hole, corrected on a surface for the hole's periodic images. Each functional takes the same structure, which r²SCAN+rVV10 in our DFT code relaxed, mostly from a learned potential's proposal. Each element's binding energies are tied to one measured line, so the functionals' agreement on their size shows little, and it's their changes between members that test them. The runs have a frozen core, and on our test molecules r²SCAN's 2p shifts of Al, Si, P and S were on average 6 to 7% larger than all-electron PySCF's, by up to 0.6 eV, and some metals' were off by as large a share or more. A small shift whose initial- and final-state parts nearly cancel can be off by a larger one. A member with unlike atoms of an element gives the sort that its note names. Unless the quantity names an element, that atom can be of another element from one member to the next, as the one that binds comes first. Outside metals each face has its own zero, its vacuum level, so a change of binding energy between faces includes that of their potentials, and spectra wouldn't show it as it stands. Members can differ in their site and coverage, and their own records have the known errors."], "members": [{"member": "PCl3", "note": "2p3/2 of Cl in PCl3, bonded to P; its sort is unchecked against measurements", "r²SCAN": 199.31, "RPBE": 199.25, "PBEsol": 199.23}, {"member": "POCl3", "note": "2p3/2 of Cl in POCl3, bonded to P; its sort is unchecked against measurements", "r²SCAN": 200.49, "RPBE": 200.32, "PBEsol": 200.34}], "agreement": {"margin": 0.1, "all methods": {"on_each_member's_sign": {"agree": 2, "disagree": 0}, "on_each_pair's_order": {"agree": 1, "disagree": 0}}, "RPBE against r²SCAN": {"on_each_member's_sign": {"agree": 2, "disagree": 0}, "on_each_pair's_order": {"agree": 1, "disagree": 0}, "mean_difference": -0.115, "mean_absolute_difference_as_percent_of_the_mean_size": 0.1, "mean_absolute_difference_in_changes_between_members_as_percent_of_their_mean_size": 9.3}, "PBEsol against r²SCAN": {"on_each_member's_sign": {"agree": 2, "disagree": 0}, "on_each_pair's_order": {"agree": 1, "disagree": 0}, "mean_difference": -0.115, "mean_absolute_difference_as_percent_of_the_mean_size": 0.1, "mean_absolute_difference_in_changes_between_members_as_percent_of_their_mean_size": 5.9}}}, {"quantity": "O 1s binding energy from the Fermi level, in eV", "methods_and_checks": ["Plane-wave PAW DFT in VASP 6.6.1, as the difference of total energies with and without a core hole, corrected on a surface for the hole's periodic images. Each functional takes the same structure, which r²SCAN+rVV10 in our DFT code relaxed, mostly from a learned potential's proposal. Each element's binding energies are tied to one measured line, so the functionals' agreement on their size shows little, and it's their changes between members that test them. The runs have a frozen core, and on our test molecules r²SCAN's 2p shifts of Al, Si, P and S were on average 6 to 7% larger than all-electron PySCF's, by up to 0.6 eV, and some metals' were off by as large a share or more. A small shift whose initial- and final-state parts nearly cancel can be off by a larger one. A member with unlike atoms of an element gives the sort that its note names. Unless the quantity names an element, that atom can be of another element from one member to the next, as the one that binds comes first. Outside metals each face has its own zero, its vacuum level, so a change of binding energy between faces includes that of their potentials, and spectra wouldn't show it as it stands. Members can differ in their site and coverage, and their own records have the known errors."], "members": [{"member": "POCl3", "note": "1s of O in POCl3, bonded to P, and to Cu of the surface; its sort is unchecked against measurements", "r²SCAN": 532.0, "RPBE": 531.81, "PBEsol": 531.93}, {"member": "PO(OMe)3", "note": "1s of O in PO(OMe)3, bonded to P, and to Cu of the surface; its sort is unchecked against measurements", "r²SCAN": 531.96, "RPBE": 531.89, "PBEsol": 531.93}], "agreement": {"margin": 0.1, "all methods": {"on_each_member's_sign": {"agree": 2, "disagree": 0}, "on_each_pair's_order": {"agree": 0, "disagree": 0, "too_close_to_tell": 1}}, "RPBE against r²SCAN": {"on_each_member's_sign": {"agree": 2, "disagree": 0}, "on_each_pair's_order": {"agree": 0, "disagree": 0, "too_close_to_tell": 1}, "mean_difference": -0.13, "mean_absolute_difference_as_percent_of_the_mean_size": 0.0, "mean_absolute_difference_in_changes_between_members_as_percent_of_their_mean_size": null}, "PBEsol against r²SCAN": {"on_each_member's_sign": {"agree": 2, "disagree": 0}, "on_each_pair's_order": {"agree": 0, "disagree": 0, "too_close_to_tell": 1}, "mean_difference": -0.05, "mean_absolute_difference_as_percent_of_the_mean_size": 0.0, "mean_absolute_difference_in_changes_between_members_as_percent_of_their_mean_size": null}}}, {"quantity": "C 1s binding energy from the Fermi level, in eV", "methods_and_checks": ["Plane-wave PAW DFT in VASP 6.6.1, as the difference of total energies with and without a core hole, corrected on a surface for the hole's periodic images. Each functional takes the same structure, which r²SCAN+rVV10 in our DFT code relaxed, mostly from a learned potential's proposal. Each element's binding energies are tied to one measured line, so the functionals' agreement on their size shows little, and it's their changes between members that test them. The runs have a frozen core, and on our test molecules r²SCAN's 2p shifts of Al, Si, P and S were on average 6 to 7% larger than all-electron PySCF's, by up to 0.6 eV, and some metals' were off by as large a share or more. A small shift whose initial- and final-state parts nearly cancel can be off by a larger one. A member with unlike atoms of an element gives the sort that its note names. Unless the quantity names an element, that atom can be of another element from one member to the next, as the one that binds comes first. Outside metals each face has its own zero, its vacuum level, so a change of binding energy between faces includes that of their potentials, and spectra wouldn't show it as it stands. Members can differ in their site and coverage, and their own records have the known errors."], "members": [{"member": "PMe3", "note": "1s of C in PMe3, bonded to 3 H and P; its own record has a doubt; its sort is unchecked against measurements. With a hole in every cell the work function is under 2 eV, so the species probably draws too many electrons.", "r²SCAN": 284.94, "RPBE": 284.94, "PBEsol": 284.85}, {"member": "PO(OMe)3", "note": "1s of C in PO(OMe)3, bonded to 3 H and O; its own record has a doubt; its sort is unchecked against measurements. With a hole in every cell the work function is under 2 eV, so the species probably draws too many electrons.", "r²SCAN": 287.4, "RPBE": 287.29, "PBEsol": 287.17}, {"member": "P(NMe2)3", "note": "1s of C in P(NMe2)3, bonded to 3 H and N; its own record has a doubt; its sort is unchecked against measurements. With a hole in every cell the work function is under 2 eV, so the species probably draws too many electrons.", "r²SCAN": 285.67, "RPBE": 285.63, "PBEsol": 285.55}], "agreement": {"margin": 0.1, "all methods": {"on_each_member's_sign": {"agree": 3, "disagree": 0}, "on_each_pair's_order": {"agree": 3, "disagree": 0}}, "RPBE against r²SCAN": {"on_each_member's_sign": {"agree": 3, "disagree": 0}, "on_each_pair's_order": {"agree": 3, "disagree": 0}, "mean_difference": -0.05, "mean_absolute_difference_as_percent_of_the_mean_size": 0.0, "mean_absolute_difference_in_changes_between_members_as_percent_of_their_mean_size": 4.5}, "PBEsol against r²SCAN": {"on_each_member's_sign": {"agree": 3, "disagree": 0}, "on_each_pair's_order": {"agree": 3, "disagree": 0}, "mean_difference": -0.147, "mean_absolute_difference_as_percent_of_the_mean_size": 0.1, "mean_absolute_difference_in_changes_between_members_as_percent_of_their_mean_size": 5.7}}}]}